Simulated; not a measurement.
{"formula": "ScMnAsO", "space_group": "P4/nmm", "property": "band gap and magnetic moments under pressure", "method": {"name": "r²SCAN, from cells of slightly less and more volume with the shape and atoms relaxed, at 0 K", "program": "dft", "known_error": "In our tests of r²SCAN on nine mostly stiff crystals without moments, the gap's dE/d ln V was on average 1.0 eV from the measured one and its dE/dP 7 meV per GPa, though a soft crystal's error per GPa can be many times that, and those tests say nothing of a magnet's slopes."}, "notes": ["The remaining notes are on the crystal's structure and ground state.", "r²SCAN can choose the wrong magnetic order, or give one to a crystal that really has none."], "caution": "Some of these results are doubtful; see the notes after them.", "structure": {"origin_choice": 2, "cell": {"a": 3.8, "c": 8.543}, "sites": [["Sc", "2c", 0.25, 0.25, 0.3907], ["Mn", "2a", 0.75, 0.25, 0], ["As", "2c", 0.25, 0.25, 0.8108], ["O", "2b", 0.75, 0.25, 0.5]], "relaxed_in": "r²SCAN", "starting_structure": "a calculated one from the Open Quantum Materials Database"}, "values": {"gap_slope_with_pressure_meV_per_GPa": 0.8, "gap_slope_with_log_volume_eV": -0.07, "least_direct_gap_slope_with_log_volume_eV": 0.18, "log_moment_slope_with_log_volume": 0.5, "hydrostatic_bulk_modulus_GPa": 83.7}, "ground_state": {"method": "r²SCAN", "program": "dft", "energy_above_hull_meV_per_atom": 99, "band_gap_eV": 0.41, "magnetic_order": "antiferromagnetic"}, "notes_on_the_results": {"notes": ["With 2% less and more volume (steps of 0.02 in ln V), and the shape and atoms relaxed, in the same magnetic order, the pressure changes by +1.74 and −1.60 GPa, which is a bulk modulus of 83.7 GPa. Each 1% of volume changes a by 0.27% and c by 0.46%.", "The r²SCAN gap changes by 0 meV when squeezed and by −3 meV when stretched, so dE/d ln V is −0.07 eV and dE/dP is 0.8 meV per GPa. The two sides differ, so that slope is rough.", "The least direct gap changes by −4 meV when squeezed and by +3 meV when stretched, so its dE/d ln V is 0.18 eV and its dE/dP is −2.1 meV per GPa.", "The integral of the spin density's size, which is 1.03 μB per atom, changes by −1.03% when squeezed and by +0.97% when stretched, so d ln m/d ln V is 0.50.", "A slope of under 1 eV in the volume is within the method's error, so even its sign is unsure.", "The remaining notes are on the crystal's structure and ground state.", "Without a U, the gap in r²SCAN of a compound with moments on an open d shell can be several times too narrow."]}, "run_times": {"this_property": ["r²SCAN relaxation in a fixed cell, 5 runs (8 atoms, 294 k-points, spin-polarised): from 11 s (1 step) to 21 s (4 steps) on 16 vCPUs (AMD EPYC), summing to 75 s.", "r²SCAN single point with band energies, 3 runs (8 atoms, 294 k-points, bands at 27 k-points, spin-polarised): 21 to 25 s each on 4 vCPUs (AMD EPYC), summing to 70 s.", "Together these used 25 vCPU-minutes."]}}